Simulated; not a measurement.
{"molecule": "SiMe3(CF3)", "what": "How trimethyl(trifluoromethyl)silane ionises, takes up an electron and breaks into ions, in the gas", "formula": "C4H9F3Si", "ligands": {"Me": "methyl", "CF3": "trifluoromethyl"}, "about": "Each species is calculated as one molecule in vacuum, in its lowest form found. Molecules are chosen to fill series, and some have never been made.", "series": ["The ions of MMe3(CF3), in the gas", "The ions of Si(CF3)X3, in the gas", "The ions of SiMe3X, in the gas", "The ions of SiMeₙ(CF3), in the gas", "The ions of SiMe₄₋ₙ(CF3)ₙ, in the gas", "Ions by the loss of Me from MMe3(CF3), in the gas", "Ions by the loss of X from Si(CF3)X3, in the gas", "Ions by the loss of Me from SiMe3X, in the gas", "Ions by the loss of Me from SiMeₙ(CF3), in the gas", "Ions by the loss of CF3 from MMe3(CF3), in the gas", "Ions by the loss of CF3 from Si(CF3)X3, in the gas", "Ions by the loss of X from SiMe3X, in the gas", "Ions by the loss of CF3 from SiMeₙ(CF3), in the gas"], "method": {"program": "PySCF 2.15.1, with density fitting. Our own code converges most of its orbitals, by direct minimisation, moves the atoms, and does some of its sums in a faster order.", "structures": "Relaxed in ωB97X-D3(BJ) and def2-TZVP (def2-SVP on C and H past 12 atoms), with core potentials beyond Kr, and with diffuse s and p functions for an anion. Differences of its forces gave the harmonic vibrations. Hirshfeld's charges and spins rest on spherical, spin-restricted Hartree–Fock atoms in their ground configurations, with fractional fillings.", "search": "A neutral's shapes, conformers and spins were searched with the learned potential OrbMol-v2, and then with DFT. Each ion was relaxed in its likely spins, first in def2-SVP, from the neutral's structure, from forms that the potential proposed and, with up to 8 atoms, from stretched and bent ones. It's the lowest form that any start reached, even if its bonds changed. Other isomers weren't searched for, and may lie lower.", "energies": "Differences of single points on those structures, with all electrons and scalar relativity (X2C), in x2c-TZVPPall with diffuse s, p and d functions (on H, x2c-TZVPall with a diffuse s). Each electronic state is the lowest found in ωB97X-D3(BJ), and the other methods start from it. Open shells are unrestricted, and so is a singlet where that was found to lower it. The main method is ωB97M-V, whose VV10 term is added after convergence, and B2GP-PLYP is a double hybrid. Each species has the spin that is lowest in ωB97M-V, unless all three other functionals put another lower. PBE0, and r²SCAN more so, tend to spread a hole or an extra electron too widely, which makes such ions too stable. An anion counts only if it holds its electron, in ωB97M-V and at its own structure, since the energy of one that doesn't depends on the basis.", "CCSD(T)": "On BHandHLYP's determinant of the same state, in x2c-QZVPPall with diffuse s to f functions (on H, x2c-TZVPPall with diffuse s and p). The empty orbitals are cut to the natural ones with fillings over about 10⁻⁴, and MP2 adds the rest. The valence is correlated, with the outer core of groups 1 to 12 and the filled d shell of groups 13 and 14. It isn't extrapolated to a complete basis.", "shared_terms": "Every method's value includes the same spin–orbit shift, from two-component X2C with Boettger's screening, in a split-valence basis, with 30% exact and 70% non-collinear Slater exchange, whose spin part is scaled where a transition metal's spin would otherwise change. In tests that scaling itself lowered a state by up to 0.14 eV (2% of an ionisation energy), and which states had it isn't recorded. The shift can also miss much of a degenerate level's lowering, which matters most in small radicals of heavy metals. Adiabatic values and thresholds are for 0 K, with the same unscaled zero-point energies. Vertical ones have none. An affinity is positive where the anion lies below the neutral.", "neutrals_whose_search_was_refined_in_PBE0-D3(BJ)_in_dft": ["SiMe3(CF3)", "SiMe2(CF3)", "CH3", "SiMe3", "CF3"]}, "checks_against_measurements": ["On 58 measured vertical ionisation energies of main-group molecules (all closed-shell, and mostly halides, hydrides and organics), ωB97M-V is off by a mean of 0.14 eV (1.3%), which passes the limit of 3% that was set beforehand, as do its trends. It had no case like this one, so this counts as unchecked.", "On 34 measured adiabatic ionisation energies of main-group molecules (mostly small hydrides, halides and alkyls, and none of Ga, In, Sn or Zn), ωB97M-V is off by a mean of 0.16 eV (1.6%), which passes the limit of 3% that was set beforehand, as do its trends. It had no case like this one, so this counts as unchecked.", "On 16 measured thresholds of dissociative ionisation (of halomethanes, three hydrides and three carbonyls), ωB97M-V is off by a mean of 0.25 eV (2.1%), which passes the limit of 3% that was set beforehand, as do its trends. It had no case like this one, so this counts as unchecked.", "Vertical affinities and the other thresholds have no check of their own."], "check_of_the_search": "120 of these molecules, of up to 25 atoms, were drawn at random and calculated again from other starts, with twice the search. Of 63 main-group ones, 59 kept their ionisation energies and adiabatic affinity within 0.05 eV (about 0.5% of an ionisation energy), and in 1 a value changed by over 0.2 eV or only one search found the ion. Of 57 with a transition metal, 54 kept their ionisation energies and adiabatic affinity within 0.05 eV (about 0.5% of an ionisation energy), and in none a value changed by over 0.2 eV or only one search found the ion.", "check_in_a_second_code": "Psi4 1.11 repeated ωB97M-V's single points for 56 small molecules drawn at random, from its own first guess and with no search for the electronic state. Of 99 adiabatic ionisation energies and affinities, 88 agree within 0.02 eV (about 0.2% of an ionisation energy, or 1% of an affinity), and 9 differ by over 0.1 eV. In 8 of those Psi4's total energies are the higher, as they would be if it stopped in a higher state. The median difference is 0.3 meV. ", "ionisation": {"vertical_ionisation_energy": {"eV": {"ωB97M-V": 11.13, "PBE0-D3(BJ)": 10.81, "r²SCAN-D4": 10.47, "B2GP-PLYP-D3(BJ)": 11.18, "CCSD(T)": 11.37}, "agreement": "They agree on its sign, and span 0.90 eV (8% of ωB97M-V's).", "of_which_eV": {"spin–orbit": 0.0}}, "adiabatic_ionisation_energy": {"eV": {"ωB97M-V": 9.76, "PBE0-D3(BJ)": 9.54, "r²SCAN-D4": 9.45, "B2GP-PLYP-D3(BJ)": 9.76, "CCSD(T)": 9.94}, "agreement": "They agree on its sign, and span 0.49 eV (5% of ωB97M-V's).", "of_which_eV": {"zero-point": -0.03, "spin–orbit": 0.0}}, "the_ion's_relaxation_from_the_neutral's_structure_in_ωB97M-V_eV": -1.34, "the_orbital_that_is_emptied_in_ωB97M-V": {"percent_on": {"C 2p": 42, "F 2p": 24, "Si 3p": 16, "C 2s": 8, "H 1s": 7}, "rms_radius_Å": 2.0, "without_that_electron_it_is_a": "doublet"}}, "attachment": {"notes": ["At the neutral's structure, SiMe3(CF3)⁻ isn't bound in these calculations, so no vertical affinity is given.", "No form of SiMe3(CF3)⁻ was found that holds its electron and lies less than 1 eV above SiMe3(CF3), in ωB97X-D3(BJ) and without zero-point energy.", "With its dipole of 3.2 D in ωB97M-V, the neutral may hold an electron very weakly at its own structure, farther out than these bases reach."]}, "breaking": {"a_threshold_is": "The least energy that an electron has to bring, for two parts at rest in their lowest forms. An ion can appear later than that, since no barrier or rate of breaking is calculated, and attachment happens only at the molecule's resonances, which aren't calculated either. A negative threshold means that the step gives out energy. To break a bond into neutrals or an ion pair, an electron usually has to excite the molecule first, which can take several eV more than the energy given. Only the breaks that are listed were calculated, and another, such as one within a ligand or the loss of H2 or HX, may need less.", "breaks": [{"parts": [{"species": "SiMe2(CF3)", "name": "dimethyl(trifluoromethyl)silicon", "spins": {"SiMe2(CF3)": "doublet", "SiMe2(CF3)⁺": "singlet", "SiMe2(CF3)⁻": "singlet"}, "in_ωB97M-V_eV": {"adiabatic ionisation energy": 7.12, "adiabatic electron affinity": 1.81}}, {"species": "CH3", "name": "methyl radical", "spins": {"CH3": "doublet", "CH3⁺": "singlet", "CH3⁻": "singlet"}, "in_ωB97M-V_eV": {"adiabatic ionisation energy": 9.74, "adiabatic electron affinity": 0.05}}], "thresholds": [{"bond dissociation energy at 0 K": "SiMe3(CF3) → SiMe2(CF3) + CH3", "eV": {"ωB97M-V": 4.09, "PBE0-D3(BJ)": 3.86, "r²SCAN-D4": 3.69, "B2GP-PLYP-D3(BJ)": 3.92, "CCSD(T)": 4.01}, "agreement": "They agree on its sign, and span 0.40 eV (10% of ωB97M-V's).", "of_which_eV": {"zero-point": -0.21, "spin–orbit": 0.0}}, {"dissociative ionisation": "e⁻ + SiMe3(CF3) → SiMe2(CF3)⁺ + CH3 + 2 e⁻", "eV": {"ωB97M-V": 11.21, "PBE0-D3(BJ)": 11.13, "r²SCAN-D4": 11.02, "B2GP-PLYP-D3(BJ)": 11.16, "CCSD(T)": 11.33}, "agreement": "They agree on its sign, and span 0.31 eV (3% of ωB97M-V's).", "of_which_eV": {"zero-point": -0.23, "spin–orbit": 0.0}, "dissociation_energy_of_SiMe3(CF3)⁺_into_these_in_ωB97M-V_eV": 1.45}, {"dissociative ionisation": "e⁻ + SiMe3(CF3) → SiMe2(CF3) + CH3⁺ + 2 e⁻", "eV": {"ωB97M-V": 13.83, "PBE0-D3(BJ)": 13.85, "r²SCAN-D4": 13.84, "B2GP-PLYP-D3(BJ)": 13.7, "CCSD(T)": 13.82}, "agreement": "They agree on its sign, and span 0.15 eV (1% of ωB97M-V's).", "of_which_eV": {"zero-point": -0.17, "spin–orbit": 0.0}, "dissociation_energy_of_SiMe3(CF3)⁺_into_these_in_ωB97M-V_eV": 4.06}, {"dissociative attachment": "e⁻ + SiMe3(CF3) → SiMe2(CF3)⁻ + CH3", "eV": {"ωB97M-V": 2.28, "PBE0-D3(BJ)": 2.3, "r²SCAN-D4": 2.15, "B2GP-PLYP-D3(BJ)": 2.28, "CCSD(T)": 2.22}, "agreement": "They agree on its sign, and span 0.15 eV (7% of ωB97M-V's).", "of_which_eV": {"zero-point": -0.26, "spin–orbit": 0.0}}, {"dissociative attachment": "e⁻ + SiMe3(CF3) → SiMe2(CF3) + CH3⁻", "eV": {"ωB97M-V": 4.04, "PBE0-D3(BJ)": 3.93, "r²SCAN-D4": 3.82, "B2GP-PLYP-D3(BJ)": 3.97, "CCSD(T)": 3.96}, "agreement": "They agree on its sign, and span 0.22 eV (5% of ωB97M-V's).", "of_which_eV": {"zero-point": -0.24, "spin–orbit": 0.0}}, {"ion pair": "e⁻ + SiMe3(CF3) → SiMe2(CF3)⁺ + CH3⁻ + e⁻", "eV": {"ωB97M-V": 11.16, "PBE0-D3(BJ)": 11.2, "r²SCAN-D4": 11.15, "B2GP-PLYP-D3(BJ)": 11.21, "CCSD(T)": 11.27}, "agreement": "They agree on its sign, and span 0.12 eV (1% of ωB97M-V's).", "of_which_eV": {"zero-point": -0.26, "spin–orbit": 0.0}}]}, {"parts": [{"species": "SiMe3", "name": "trimethylsilyl radical", "spins": {"SiMe3": "doublet", "SiMe3⁺": "singlet", "SiMe3⁻": "singlet"}, "in_ωB97M-V_eV": {"adiabatic ionisation energy": 6.05, "adiabatic electron affinity": 0.92}}, {"species": "CF3", "name": "trifluoromethyl radical", "spins": {"CF3": "doublet", "CF3⁺": "singlet", "CF3⁻": "singlet"}, "in_ωB97M-V_eV": {"adiabatic ionisation energy": 8.91, "adiabatic electron affinity": 1.84}}], "thresholds": [{"bond dissociation energy at 0 K": "SiMe3(CF3) → SiMe3 + CF3", "eV": {"ωB97M-V": 4.15, "PBE0-D3(BJ)": 3.77, "r²SCAN-D4": 3.7, "B2GP-PLYP-D3(BJ)": 3.93, "CCSD(T)": 4.05}, "agreement": "They agree on its sign, and span 0.45 eV (11% of ωB97M-V's).", "of_which_eV": {"zero-point": -0.09, "spin–orbit": 0.0}}, {"dissociative ionisation": "e⁻ + SiMe3(CF3) → SiMe3⁺ + CF3 + 2 e⁻", "eV": {"ωB97M-V": 10.2, "PBE0-D3(BJ)": 10.0, "r²SCAN-D4": 9.99, "B2GP-PLYP-D3(BJ)": 10.1, "CCSD(T)": 10.31}, "agreement": "They agree on its sign, and span 0.32 eV (3% of ωB97M-V's).", "of_which_eV": {"zero-point": -0.11, "spin–orbit": 0.0}, "dissociation_energy_of_SiMe3(CF3)⁺_into_these_in_ωB97M-V_eV": 0.44}, {"dissociative ionisation": "e⁻ + SiMe3(CF3) → SiMe3 + CF3⁺ + 2 e⁻", "eV": {"ωB97M-V": 13.06, "PBE0-D3(BJ)": 12.85, "r²SCAN-D4": 12.82, "B2GP-PLYP-D3(BJ)": 13.0, "CCSD(T)": 13.09}, "agreement": "They agree on its sign, and span 0.27 eV (2% of ωB97M-V's).", "of_which_eV": {"zero-point": -0.02, "spin–orbit": 0.0}, "dissociation_energy_of_SiMe3(CF3)⁺_into_these_in_ωB97M-V_eV": 3.3}, {"dissociative attachment": "e⁻ + SiMe3(CF3) → SiMe3⁻ + CF3", "eV": {"ωB97M-V": 3.23, "PBE0-D3(BJ)": 3.05, "r²SCAN-D4": 3.01, "B2GP-PLYP-D3(BJ)": 3.16, "CCSD(T)": 3.14}, "agreement": "They agree on its sign, and span 0.22 eV (7% of ωB97M-V's).", "of_which_eV": {"zero-point": -0.15, "spin–orbit": 0.0}}, {"dissociative attachment": "e⁻ + SiMe3(CF3) → SiMe3 + CF3⁻", "eV": {"ωB97M-V": 2.32, "PBE0-D3(BJ)": 2.27, "r²SCAN-D4": 2.19, "B2GP-PLYP-D3(BJ)": 2.28, "CCSD(T)": 2.29}, "agreement": "They agree on its sign, and span 0.13 eV (6% of ωB97M-V's).", "of_which_eV": {"zero-point": -0.17, "spin–orbit": 0.0}}, {"ion pair": "e⁻ + SiMe3(CF3) → SiMe3⁺ + CF3⁻ + e⁻", "eV": {"ωB97M-V": 8.36, "PBE0-D3(BJ)": 8.51, "r²SCAN-D4": 8.49, "B2GP-PLYP-D3(BJ)": 8.44, "CCSD(T)": 8.54}, "agreement": "They agree on its sign, and span 0.18 eV (2% of ωB97M-V's).", "of_which_eV": {"zero-point": -0.19, "spin–orbit": 0.0}}]}], "notes": ["In ωB97M-V the lowest dissociative ionisation here is e⁻ + SiMe3(CF3) → SiMe3⁺ + CF3 + 2 e⁻, at 10.20 eV. It's the lowest in the other methods too.", "In ωB97M-V the lowest dissociative attachment here is e⁻ + SiMe3(CF3) → SiMe2(CF3)⁻ + CH3, at 2.28 eV. Another is lower in PBE0-D3(BJ)."]}, "structures": [{"species": "SiMe3(CF3)", "spin": "singlet", "in_ωB97X-D3(BJ)": {"parts": [{"part": "Si", "count": 1, "Hirshfeld_charge_e": 0.38}, {"part": "Me", "count": 3, "distances_Å": {"Si–C": 1.862}, "Hirshfeld_charge_e": -0.06}, {"part": "CF3", "count": 1, "distances_Å": {"Si–C": 1.935}, "Hirshfeld_charge_e": -0.18}], "angles_degrees": {"C–Si–C": [106, 113]}, "zero_point_energy_eV": 3.426, "atoms_Å": "Si 0.000 0.000 0.000; C -1.657 -0.849 0.031; H -1.623 -1.736 0.685; H -1.950 -1.181 -0.977; H -2.439 -0.175 0.412; C 0.486 0.682 1.663; H -0.290 1.360 2.052; H 1.430 1.243 1.598; H 0.622 -0.134 2.392; C 1.331 -1.059 -0.757; H 1.509 -1.955 -0.141; H 1.044 -1.392 -1.766; H 2.279 -0.506 -0.835; F -0.555 1.183 -2.431; C -0.197 1.532 -1.165; F -1.148 2.400 -0.724; F 0.954 2.250 -1.277"}}, {"species": "SiMe3(CF3)⁺", "spin": "doublet", "⟨S²⟩_in_ωB97M-V": 0.75, "starts_relaxed": {"by the learned potential": 20, "by DFT": 2}, "in_ωB97X-D3(BJ)": {"parts": [{"part": "Si", "count": 1, "Hirshfeld_charge_e": 0.53, "Hirshfeld_spin": 0.14}, {"part": "Me", "count": 3, "distances_Å": {"Si–C": 1.833}, "Hirshfeld_charge_e": 0.06, "Hirshfeld_spin": 0.03}, {"part": "CF3", "count": 1, "distances_Å": {"Si–C": 2.471}, "Hirshfeld_charge_e": 0.31, "Hirshfeld_spin": 0.76}], "angles_degrees": {"C–Si–C": [96, 119]}, "zero_point_energy_eV": 3.391, "atoms_Å": "Si 0.000 0.000 0.000; C -1.714 -0.630 -0.154; H -1.773 -1.567 0.434; H -1.978 -0.878 -1.193; H -2.455 0.067 0.266; C 0.476 0.917 1.514; H -0.332 1.567 1.881; H 1.397 1.503 1.375; H 0.679 0.166 2.301; C 1.315 -0.739 -1.042; H 1.619 -1.688 -0.560; H 0.959 -0.984 -2.053; H 2.209 -0.100 -1.102; F -0.718 1.532 -2.565; C -0.348 2.002 -1.406; F -1.283 2.671 -0.788; F 0.806 2.609 -1.427"}}], "run_times": ["ωB97X-D3(BJ) relaxations of a neutral species, with its vibrations, and its single points in four functionals and with spin–orbit coupling, and its ions at that structure, its Hartree–Fock orbitals and its dipole in small fields, in PySCF, 2 runs (13 to 17 atoms): 450 to 535 s each on 8 vCPUs (AMD EPYC).", "CCSD(T) in a quadruple-zeta basis, in PySCF, 3 runs (17 atoms): 596 to 3,524 s each on 32 vCPUs (AMD EPYC, Intel Xeon).", "search over the ions' shapes, conformers and spins, with the learned potential OrbMol-v2, 5 runs (4 to 17 atoms): 17 to 52 s each on 4 vCPUs (AMD EPYC).", "ωB97X-D3(BJ) relaxations of a cation, with its vibrations, and its single points in four functionals and with spin–orbit coupling, in PySCF, 2 runs (13 to 17 atoms): 327 to 862 s each on 8 vCPUs (AMD EPYC).", "ωB97X-D3(BJ) relaxations of an anion, in PySCF (17 atoms): 231 s on 8 vCPUs (AMD EPYC).", "CCSD(T) in a quadruple-zeta basis, in PySCF, 6 runs (13 atoms): 321 to 2,266 s each on 16 vCPUs (AMD EPYC, Intel Xeon).", "ωB97X-D3(BJ) relaxations of an anion, with its vibrations, and its single points in four functionals and with spin–orbit coupling, in PySCF (13 atoms): 400 s on 8 vCPUs (AMD EPYC).", "ωB97X-D3(BJ) relaxations of a neutral species, with its vibrations, and its single points in four functionals and with spin–orbit coupling, and its ions at that structure, its Hartree–Fock orbitals and its dipole in small fields, in PySCF, 3 runs (4 to 13 atoms): 35 to 498 s each on 4 vCPUs (AMD EPYC).", "CCSD(T) in a quadruple-zeta basis, in PySCF, 3 runs (4 atoms): 9 to 14 s each on 4 vCPUs (AMD EPYC).", "ωB97X-D3(BJ) relaxations of a cation, with its vibrations, and its single points in four functionals and with spin–orbit coupling, in PySCF, 3 runs (4 to 13 atoms): 17 to 216 s each on 4 vCPUs (AMD EPYC).", "ωB97X-D3(BJ) relaxations of an anion, with its vibrations, and its single points in four functionals and with spin–orbit coupling, in PySCF, 3 runs (4 to 13 atoms): 29 to 260 s each on 4 vCPUs (AMD EPYC).", "CCSD(T) in a quadruple-zeta basis, in PySCF, 6 runs (4 to 13 atoms): 17 to 508 s each on 8 vCPUs (AMD EPYC, Intel Xeon)."]}